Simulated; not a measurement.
{"material": "amorphous Ge₂₈Sb₁₄Te₃₄Se₂₄", "nominal_atomic_percent": {"Ge": 28.0, "Sb": 14.0, "Se": 24.0, "Te": 34.0}, "how_its_cells_were_made": "A learned potential (a NEP) cooled 6 melts of about 100 atoms (starting temperature 1200 K) at 0.7 K/ps, under 0.3 GPa, and another, PET-MAD, annealed them. VASP, in r²SCAN+rVV10 without spin, then relaxed each glass's atoms and volume at 0 K. The melts were cooled under a load, which was chosen to bring six trial glasses near their measured densities. So fast a quench leaves more disorder than a real glass has, and the composition may really crystallise or unmix.", "cell": "Number 5 of 6. One cell's values scatter about the glass's.", "atoms_in_the_cell": {"Ge": 28, "Sb": 14, "Se": 24, "Te": 34}, "structure": {"method": "A learned potential's quench, last relaxed in r²SCAN+rVV10 by our DFT code.", "cubic_cell_side_angstrom": 14.55, "positions_angstrom": {"Ge": [[2.69, 3.88, 0.23], [3.77, 2.59, 3.76], [6.51, 10.19, 8.02], [2.01, 6.22, 9.12], [4.27, 11.98, 8.43], [0.68, 8.49, 11.78], [6.85, 12.14, 11.97], [12.16, 2.72, 12.05], [0.73, 3.23, 6.51], [4.06, 10.54, 14.41], [3.8, 12.92, 4.19], [9.15, 9.76, 10.12], [10.04, 12.95, 8.59], [10.55, 5.63, 0.2], [1.03, 12.68, 10.4], [0.39, 0.73, 13.67], [3.64, 6.61, 1.84], [6.06, 13.24, 9.91], [7.07, 2.07, 10.93], [6.53, 5.12, 13.86], [10.48, 10.09, 1.78], [4.83, 5.01, 11.91], [0.54, 13.02, 6.71], [0.77, 9.33, 7.93], [11.7, 1.91, 6.38], [2.05, 6.91, 5.37], [0.22, 11.29, 14.29], [9.28, 6.57, 9.08]], "Sb": [[4.24, 1.14, 7.12], [9.34, 4.35, 3.8], [14.5, 14.14, 2.8], [13.28, 4.36, 3.63], [7.04, 8.9, 2.57], [6.84, 6.7, 6.2], [12.91, 13.12, 9.92], [11.93, 8.18, 13.41], [9.3, 4.06, 10.12], [0.84, 10.21, 3.69], [5.04, 0.72, 13.59], [8.04, 0.97, 6.42], [10.67, 1.69, 0.51], [8.32, 12.46, 3.74]], "Se": [[4.87, 0.6, 10.86], [2.29, 13.76, 8.64], [6.21, 9.22, 5.83], [10.42, 1.22, 12.26], [5.38, 10.31, 12.21], [8.1, 14.42, 9.17], [11.95, 4.25, 10.27], [9.07, 10.73, 7.9], [1.81, 9.4, 14.05], [1.38, 2.01, 0.96], [3.51, 8.0, 3.77], [14.36, 1.82, 11.65], [7.06, 13.61, 13.81], [9.58, 2.99, 7.14], [1.98, 4.64, 4.8], [9.19, 11.43, 11.8], [12.34, 3.65, 14.33], [14.43, 7.27, 9.18], [1.62, 5.96, 0.78], [6.9, 2.61, 13.44], [8.9, 3.97, 1.21], [3.26, 7.38, 7.4], [7.19, 5.99, 3.69], [3.09, 3.36, 12.51]], "Te": [[11.69, 1.96, 3.42], [1.99, 13.32, 12.83], [5.7, 13.26, 6.33], [2.11, 12.66, 1.81], [13.26, 12.03, 4.23], [2.14, 0.52, 5.21], [5.86, 4.19, 9.65], [1.81, 3.68, 8.91], [13.15, 11.11, 7.93], [5.3, 0.65, 2.45], [10.35, 13.78, 6.0], [4.88, 4.24, 1.77], [11.3, 6.3, 3.07], [7.94, 0.95, 3.23], [9.99, 12.64, 1.43], [5.59, 3.13, 5.67], [13.15, 10.46, 12.04], [13.79, 6.27, 12.92], [2.19, 10.37, 10.14], [11.15, 8.12, 10.13], [5.17, 8.02, 0.25], [14.22, 7.98, 5.21], [7.12, 8.05, 9.87], [2.56, 10.98, 5.79], [13.6, 0.67, 8.16], [12.9, 14.07, 0.26], [3.34, 7.09, 11.23], [12.93, 4.64, 6.45], [8.81, 8.66, 0.34], [9.61, 6.92, 6.54], [8.77, 5.75, 12.45], [12.93, 9.27, 1.37], [5.94, 11.53, 2.34], [9.55, 9.67, 4.16]]}}, "density": {"method": "The volume that VASP's r²SCAN+rVV10 gave after the learned potential's quench.", "known_error": "It was about 4% under the measured density in 32 chalcogenide glasses and films.", "g_per_cm3": 5.38}, "thermal_conductivity": {"method": "Calculated by the harmonic theory of Allen and Feldman, in r²SCAN+rVV10 without spin, by our plane-wave PAW DFT code. That relaxed the cell's atoms again at its volume, to 0.003 eV/Å, and found its force constants by perturbation theory, at 300 eV and Γ. They were interpolated to 4×4×4 wavevectors. The long-ranged forces of the Born charges are left out in this cell, where the filled and empty levels at that k-point, which may be a defect's, lie within 0.5 eV, and the levels there are smeared by 0.05 eV. A mode's diffusivity sums its couplings to the others by the heat flux, and we gave that sum's delta function a Gaussian's standard deviation of 0.32 meV, which is four spacings of the lower half of the modes. The modes have Bose–Einstein statistics, and the structure is frozen at every temperature. Anharmonicity, the long free paths of sound waves, any electrons' heat and a film's interfaces are left out.", "known_error": "It usually reads low, and it failed its check on changes. For about 35 chalcogenide glasses and films at room temperature, it gave a median of about 0.75 of the measured value, and 0.6 to 1.15 for eight in ten. Most bulk selenides read about 0.7, as did Ge₂Sb₂Te₅, the best-measured film, while one laboratory's films and two Te-rich glasses mostly read high. It followed the changes among bulk Ge–Ga–Se glasses, but among like tellurides it did worse than assuming none. Other temperatures are unchecked, and many such glasses soften or crystallise below 600 K.", "at_300_k_w_per_m_k": 0.165, "along_x_y_and_z_at_300_k_w_per_m_k": [0.148, 0.171, 0.176], "by_temperature_w_per_m_k": {"100 K": 0.152, "150 K": 0.16, "200 K": 0.163, "250 K": 0.164, "300 K": 0.165, "400 K": 0.166, "500 K": 0.166, "600 K": 0.166}}, "run_times": ["r²SCAN+rVV10 relaxation, perturbation theory and Allen–Feldman sums in our DFT code (100 atoms): 976 s on 16 vCPUs (AMD EPYC)."]}